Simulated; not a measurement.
{"formula": "C8HN4O2Rb", "space_group": "P2_1/c", "property": "surface energy and band edges", "of": {"face": "(0 0 1)", "termination": "N, with C at 0.71 Å beneath it as cut"}, "method": {"name": "r²SCAN+rVV10 on a slab, with HSE06 for the band edges that are marked so", "program": "dft", "known_error": "In our tests on ten faces, ionisation energies were on average 0.4 eV off in HSE06 and 0.8 in r²SCAN, and up to 1.1 and 1.7 too low (MgO), and seven faces' affinities 0.3 and 0.4 eV off on average, and up to 0.9 and 1.2; the surface energy is untested."}, "notes": ["The cut breaks 10.2 Rb–N (3.06 to 3.14 Å) bonds per nm², for the two new faces together.", "The slab is bare and stoichiometric. A learned potential (PET-OMat) chose its cut and starting positions, from which r²SCAN+rVV10 relaxed it, with its middle held. A reconstruction may have been missed.", "The remaining notes are on the crystal's structure and ground state.", "The gap in r²SCAN+rVV10 is typically 20 to 30% too narrow, by our tests."], "values": {"surface_energy_J_per_m2": 0.2, "ionisation_energy_eV": 6.7, "electron_affinity_eV": 5.12, "ionisation_energy_hse06_eV": 7.02, "electron_affinity_hse06_eV": 4.8, "gap_at_face_eV": 1.59, "tensile_surface_stress_averaged_over_directions_N_per_m": 0.1, "outer_atoms_move_out_from_slab_middle_A": {"N": -0.22}}, "structure": {"cell": {"a": 4.106, "b": 9.547, "c": 21.549, "beta": 96.1}, "sites": [["Rb", "4e", 0.1523, 0.11, 0.402], ["C", "4e", 0.1652, 0.1176, 0.2204], ["C", "4e", 0.275, 0.5157, 0.4375], ["C", "4e", 0.317, 0.2076, 0.6564], ["C", "4e", 0.3338, 0.7381, 0.9576], ["C", "4e", 0.3381, 0.0523, 0.1724], ["C", "4e", 0.3739, 0.5925, 0.6694], ["C", "4e", 0.396, 0.6464, 0.4198], ["C", "4e", 0.4336, 0.1551, 0.1324], ["O", "4e", 0.0452, 0.0616, 0.2635], ["O", "4e", 0.3615, 0.092, 0.6352], ["N", "4e", 0.1539, 0.2384, 0.7069], ["N", "4e", 0.1742, 0.093, 0.9498], ["N", "4e", 0.2727, 0.6485, 0.9909], ["N", "4e", 0.3965, 0.7137, 0.6679], ["H", "4e", 0.0626, 0.1625, 0.7333]], "relaxed_in": "r²SCAN+rVV10", "starting_structure": "a measured one from the Crystallography Open Database", "slab": {"atoms": 128, "thickness_A": 42.9, "surface_cell": {"a": 4.11, "b": 9.55, "gamma": 90.0}}}, "ground_state": {"method": "r²SCAN+rVV10", "program": "dft", "energy_above_hull_meV_per_atom": 286, "magnetic_order": "none"}, "run_times": {"this_property": ["The learned potential PET-OMat, first guess at the structure, which DFT may not use (64 atoms): 17 s on 4 vCPUs (Intel Xeon).", "The learned potential PET-OMat, screening and relaxations of candidate slabs, 6 runs: from 11 s (at most 128 atoms) to 40 min (at most 200 atoms, 7 faces) on 16 vCPUs (AMD EPYC), summing to 86 min.", "r²SCAN+rVV10 relaxation in a fixed cell, 8 runs (cell with vacuum): from 61 s (64 atoms, 8 k-points, 19 steps) to 4.8 min (192 atoms, 2 k-points, 24 steps) on 16 vCPUs, summing to 22 min.", "r²SCAN+rVV10 single point, 15 runs: from 8 s (64 atoms, 6 k-points, cell with vacuum) to 3.2 min (320 atoms, 3 k-points, cell with vacuum) on 16 vCPUs, summing to 13 min.", "r²SCAN+rVV10 single point with band energies, 6 runs: from 8 s (64 atoms, 18 k-points, bands at 1 k-point) to 4.1 min (320 atoms, 3 k-points, bands at 9 k-points, cell with vacuum) on 16 vCPUs (AMD EPYC), summing to 13 min.", "HSE06 single point with band energies (64 atoms, 15 k-points, bands at 1 k-point): 82 s on 32 vCPUs (Intel Xeon).", "HSE06 single point, 4 runs (cell with vacuum): from 52 s (64 atoms, 6 k-points) to 11 min (192 atoms, 2 k-points) on 16 vCPUs, summing to 28 min.", "Together these used 44 vCPU-hours.", "These runs were for 4 cuts of its faces together."]}}